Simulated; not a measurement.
{"formula": "Tl5NbS4Cl2", "space_group": "Amm2", "property": "effective masses", "method": {"name": "r²SCAN+rVV10 without spin–orbit coupling or phonons, as the bare bands' conductivity masses, averaged over each edge's carriers at 300 K", "program": "The DFT code and BoltzTraP2 26.3.1", "known_error": "Without spin–orbit coupling, masses in compounds of Tl, Pb, Bi, Po or At can be far off, and in our tests on two lead chalcogenides were about four times the measured ones or more."}, "notes": ["A carrier's mass is the harmonic mean over directions.", "The distance to the next band is the least at one k-point, among the states within 0.1 eV of the edge.", "Spin–orbit coupling on its heavy atoms can change the masses markedly.", "Coordinates of k are in the reciprocal axes of the conventional cell.", "The remaining notes are on the crystal's structure and ground state.", "The gap in r²SCAN+rVV10 is typically 20 to 30% too narrow, by our tests.", "With spin–orbit coupling a gap in r²SCAN+rVV10 is usually too narrow, so it needn't be nearer the real one than the gap without."], "structure": {"cell": {"a": 9.764, "b": 9.772, "c": 7.682}, "sites": [["Tl", "2a", 0, 0, 0], ["Tl", "8f", 0.2571, 0.1926, 0.4383], ["Nb", "2b", 0.5, 0, 0.8949], ["S", "4c", 0.3064, 0, 0.0615], ["S", "4e", 0.5, 0.1919, 0.7274], ["Cl", "4d", 0, 0.2121, 0.7103]], "relaxed_in": "r²SCAN+rVV10", "starting_structure": "a calculated one from the Alexandria database"}, "values": {"electron_mass_mₑ": 1.5, "electron_masses_by_direction_mₑ": {"along c": 0.97, "along b": 1.0, "along a": 15}, "electron_density_of_states_mass_mₑ": 3.2, "effective_density_of_conduction_states_at_300_K_per_cm3": 1.4e+20, "conduction_bottom_at": "zone-boundary point k = (0.5, 0.5, 0.5)", "distance_to_the_next_conduction_band_eV": 0.14, "hole_mass_mₑ": 0.92, "hole_masses_by_direction_mₑ": {"along c": 0.86, "along b": 0.9, "along a": 1.0}, "hole_density_of_states_mass_mₑ": 0.87, "effective_density_of_valence_states_at_300_K_per_cm3": 2e+19, "valence_top_at": "zone-boundary point k = (0.5, 1, 0)", "distance_to_the_next_valence_band_eV": 0.43}, "ground_state": {"method": "r²SCAN+rVV10", "program": "dft", "energy_above_hull_meV_per_atom": 50, "magnetic_order": "none"}, "run_times": {"this_property": ["r²SCAN+rVV10 single point with band energies, 5 runs (12 atoms, 32 k-points): from 10 s (bands at 32 k-points) to 40 s (bands at 320 k-points) on 16 vCPUs, summing to 2.1 min.", "r²SCAN+rVV10 single point with band energies (12 atoms, 32 k-points, bands at 9 k-points): 23 s on 4 vCPUs (Intel Xeon).", "BoltzTraP2, band interpolation and Boltzmann transport (12 atoms, 5 bands, 462 irreducible k-points): 10 s on 4 vCPUs (Intel Xeon).", "Together these used 36 vCPU-minutes."]}}